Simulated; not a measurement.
{"material": "A free film of tetragonal (P4₂/nmc) HfO2 with (101) faces, 6 layers of cations thick, in a 1×2 cell, at its crystal's own lattice, bare, doped with 1 × (2 Y for Hf and 1 O vacancy) in the cell", "series": ["A free film of tetragonal (P4₂/nmc) HfO2 with (101) faces, 6 layers of cations thick, at its crystal's own lattice, bare, doped with 1 × (2 Y for Hf and 1 O vacancy) in the cell. What changes is the cell, in which a larger one dilutes the dopants.", "A free film of a compound in the phase tetragonal (P4₂/nmc) with (101) faces, 6 layers of cations thick, in a 1×2 cell, at its crystal's own lattice, bare, doped with 1 × (2 Y for the host's cation and 1 O vacancy) in the cell. What changes is the compound.", "A free film of HfO2, 6 layers of cations thick, with 8 in each, at its crystal's own lattice, doped with 1 × (2 Y for Hf and 1 O vacancy) in the cell. What changes is the phase and its face.", "A free film of tetragonal (P4₂/nmc) HfO2 with (101) faces, 6 layers of cations thick, in a 1×2 cell, at its crystal's own lattice, bare, doped with 1 × (a dopant's neutral group) in the cell. What changes is the dopant."], "method": "Plane-wave PAW DFT in VASP 6.6.1, with static nuclei and a 600 eV cutoff, on a neutral periodic film of Hf46Y2O95 with 14 Å of vacuum and a dipole correction. It was cut from the crystal's r²SCAN+rVV10 structure (indexed on a cell of 3.565, 3.565 and 5.157 Å at 90.0°, 90.0° and 90.0°), with a face of 7.131 × 14.425 Å at 60.4°. Energies are on a 1×1 k-mesh that is shifted off Γ. Levels are on a 2×1 one with Γ, which can miss a band's edge, and so are HSE06's energies, as differences from r²SCAN+rVV10's. One-shot HSE06 is HSE06's energy and levels on r²SCAN+rVV10's orbitals, without self-consistency. There is no vibrational energy, substrate or electrode. The cell has 48 cation sites, 8 in each layer, so the dopants aren't dilute. At each depth the learned potential PET-MAD, with an electrostatic term of ours, searched their sites and surroundings, from the undoped film's r²SCAN+rVV10 structure. The dopants stay in the named layers of cations, or for an anion beside them, and anything that only balances their charge may lie about a layer further. The middle is only 2 layers under a face's, so it isn't the bulk. It is both central layers, which dopants may share, so the sign of the vacuum's step there can depend on which the search took. r²SCAN+rVV10 relaxed the lowest few, with every atom free and steps from PET-MAD, and the other functionals' values are single points on the lowest that keeps the phase, or failing that the lowest. For the solution energy the undoped film takes up 2 cations of bixbyite Y2O3 and gives off 2 cations of monoclinic HfO2. By our own mark, a doped film keeps its phase if the bonds of the half of its cations that lie furthest from the dopants are, as vectors, within 0.16 Å of the undoped film's on average.", "known_errors": ["r²SCAN+rVV10's segregation energies, against 4 estimated from annealed surfaces (Y in ZrO2 and Al2O3, Ca in MgO and Mg in Al2O3): 143% off on average (our mark is 50%), and 3 are too large in size; 4 of 4 have the right sign. This missed our marks. Their trends across dopants, and the solution energies, are unchecked.", "The crystals' ionisation energies in HSE06, one-shot or self-consistent, against 9 from photoemission on oxides and GaN: 7% off on average (our mark is 10%), and 3 are too large in size; the changes between them are 71% off (mark 50%), and 24 of 27 go the right way. This missed our marks.", "A search with twice the effort, from another seed, found a lower form, by over 0.05 eV a cell, in 3 of 35 of the dopants' depths that keep their phase. The largest gain was 1.05 eV a cell, or 70% of their mean solution energy.", "In PBEsol, Quantum ESPRESSO's energies for each area differ from VASP's by 1.1% on average, in 82 of our bare films.", "On average over the 348 of our bare HfO2 films that had both, one-shot HSE06 differs from self-consistent HSE06 by 0.3% in the energy for each area, +0.05 eV (+0.6%) in the ionisation energy and +0.13 eV (+2.5%) in the gap.", "Another code, our DFT code, with its own PAW files, puts the polar, antipolar and tetragonal crystals' r²SCAN+rVV10 energies over the monoclinic's within 2.1 meV per cation of VASP's, and within 3.5%.", "A dopant's own empty level may be further off. One-shot gaps are wider than self-consistent ones by 10% in TiO2, 32% in CeO2, and within 5% of them in our other compounds that had both.", "A doped film often has several nearly tied forms, and which is lowest can change the vacuum's step by 1 eV, or as much as its whole size."], "doubts": ["Some of these results are doubtful; see the notes after them."], "thickness_at_the_crystal's_density_nm": 1.76, "segregation_energy_eV_per_Y": {"about": "The film's energy with the dopants there, over that with them in its middle.", "in the top layer": {"r²SCAN+rVV10": -0.891, "r²SCAN": -0.846, "PBEsol": -0.751, "LDA": -0.788, "one-shot HSE06": -0.8, "methods_agree_on_the_sign": "yes"}, "in the second layer": {"r²SCAN+rVV10": -0.583, "r²SCAN": -0.555, "PBEsol": -0.53, "LDA": -0.576, "one-shot HSE06": -0.53, "methods_agree_on_the_sign": "yes"}}, "about_the_edges": "Against the vacuum beside each face. The film's own edges are its last filled and first empty levels, wherever in the film they lie.", "the_undoped_film's_own_edges_eV": {"r²SCAN+rVV10": {"top": {"ionisation_energy": 7.29, "electron_affinity": 2.34}, "bottom": {"ionisation_energy": 7.28, "electron_affinity": 2.34}, "gap": 4.95}, "one-shot HSE06": {"top": {"ionisation_energy": 8.02, "electron_affinity": 1.87}, "bottom": {"ionisation_energy": 8.02, "electron_affinity": 1.87}, "gap": 6.15}}, "about_the_sites": "Coordinations are Hoppe's effective ones, with their weighted bond lengths, and charges are Bader's. A vacancy's place is the undoped film's O site that is left over when the others are paired with the doped film's anions. Those often move so that two or more sites share the vacancy, and another of them, a few Å away, could then as well have been given.", "with_the_dopants": {"in the top layer": {"search": "PET-MAD relaxed 1009 starts, of which 446 left the phase, and r²SCAN+rVV10 relaxed 5. Of PET-MAD's starts, 5 came from the forms that like dopants or hosts take. The others ended -0.79 (out of the phase), -0.31 (out of the phase), -0.16 (out of the phase) and -0.10 (out of the phase) eV from this one.", "r²SCAN+rVV10_change_in_the_bonds_far_from_them_A": 0.13, "that_change_in_each_layer_from_the_top_A": [0.51, 0.32, 0.21, 0.14, 0.12, 0.12], "solution_energy_eV_per_Y": {"r²SCAN+rVV10": -1.064, "r²SCAN": -1.115, "PBEsol": -0.976, "LDA": -0.853, "one-shot HSE06": -1.116, "methods_agree_on_the_sign": "yes"}, "change_from_the_undoped_film_in_the_top's_vacuum_over_the_bottom's_eV": {"r²SCAN+rVV10": -0.15, "r²SCAN": -0.15, "PBEsol": -0.15, "LDA": -0.15}, "the_film's_own_edges_eV": {"r²SCAN+rVV10": {"top": {"ionisation_energy": 7.05, "electron_affinity": 2.13}, "bottom": {"ionisation_energy": 7.19, "electron_affinity": 2.27}, "gap": 4.92}, "one-shot HSE06": {"top": {"ionisation_energy": 7.79, "electron_affinity": 1.67}, "bottom": {"ionisation_energy": 7.93, "electron_affinity": 1.82}, "gap": 6.12}}, "r²SCAN+rVV10_sites": [{"what": "Y", "depth_under_the_top_layer_A": -0.09, "coordination": 6.1, "bond_A": 2.316, "bader_charge_e": 2.26}, {"what": "Y", "depth_under_the_top_layer_A": -0.02, "distances_to_those_before_A": [3.5], "coordination": 5.8, "bond_A": 2.288, "bader_charge_e": 2.25}, {"what": "O vacancy", "depth_under_the_top_layer_A": 0.76, "distances_to_those_before_A": [5.36, 4.21]}]}, "in the second layer": {"search": "PET-MAD relaxed 862 starts, of which 260 left the phase, and r²SCAN+rVV10 relaxed 4. Of PET-MAD's starts, 6 came from the forms that like dopants or hosts take. The others ended -0.33 (out of the phase), +0.01 and +0.06 (out of the phase) eV from this one.", "r²SCAN+rVV10_change_in_the_bonds_far_from_them_A": 0.03, "that_change_in_each_layer_from_the_top_A": [0.43, 0.28, 0.09, 0.04, 0.02, 0.02], "solution_energy_eV_per_Y": {"r²SCAN+rVV10": -0.756, "r²SCAN": -0.824, "PBEsol": -0.754, "LDA": -0.642, "one-shot HSE06": -0.845, "methods_agree_on_the_sign": "yes"}, "change_from_the_undoped_film_in_the_top's_vacuum_over_the_bottom's_eV": {"r²SCAN+rVV10": -0.37, "r²SCAN": -0.37, "PBEsol": -0.34, "LDA": -0.33}, "the_film's_own_edges_eV": {"r²SCAN+rVV10": {"top": {"ionisation_energy": 6.9, "electron_affinity": 2.13}, "bottom": {"ionisation_energy": 7.26, "electron_affinity": 2.49}, "gap": 4.77}, "one-shot HSE06": {"top": {"ionisation_energy": 7.63, "electron_affinity": 1.63}, "bottom": {"ionisation_energy": 8.0, "electron_affinity": 2.0}, "gap": 6.0}}, "r²SCAN+rVV10_sites": [{"what": "Y", "depth_under_the_top_layer_A": 2.95, "coordination": 7.7, "bond_A": 2.335, "bader_charge_e": 2.26}, {"what": "Y", "depth_under_the_top_layer_A": 2.95, "distances_to_those_before_A": [7.12], "coordination": 7.7, "bond_A": 2.333, "bader_charge_e": 2.26}, {"what": "O vacancy", "depth_under_the_top_layer_A": 0.76, "distances_to_those_before_A": [6.28, 4.18]}]}, "in the middle": {"search": "PET-MAD relaxed 1124 starts, of which 566 left the phase, and r²SCAN+rVV10 relaxed 6. Of PET-MAD's starts, 6 came from the forms that like dopants or hosts take. The others ended -0.04 (out of the phase), +0.04, +0.26, +0.26 and +0.27 eV from this one.", "r²SCAN+rVV10_change_in_the_bonds_far_from_them_A": 0.16, "that_change_in_each_layer_from_the_top_A": [0.23, 0.28, 0.33, 0.16, 0.12, 0.13], "solution_energy_eV_per_Y": {"r²SCAN+rVV10": -0.173, "r²SCAN": -0.269, "PBEsol": -0.225, "LDA": -0.065, "one-shot HSE06": -0.315, "methods_agree_on_the_sign": "yes"}, "change_from_the_undoped_film_in_the_top's_vacuum_over_the_bottom's_eV": {"r²SCAN+rVV10": 0.19, "r²SCAN": 0.19, "PBEsol": 0.18, "LDA": 0.18}, "the_film's_own_edges_eV": {"r²SCAN+rVV10": {"top": {"ionisation_energy": 7.06, "electron_affinity": 2.5}, "bottom": {"ionisation_energy": 6.87, "electron_affinity": 2.31}, "gap": 4.56}, "one-shot HSE06": {"top": {"ionisation_energy": 7.8, "electron_affinity": 2.03}, "bottom": {"ionisation_energy": 7.6, "electron_affinity": 1.83}, "gap": 5.77}}, "r²SCAN+rVV10_sites": [{"what": "Y", "depth_under_the_top_layer_A": 5.92, "coordination": 7.8, "bond_A": 2.324, "bader_charge_e": 2.26}, {"what": "Y", "depth_under_the_top_layer_A": 5.92, "distances_to_those_before_A": [7.2], "coordination": 7.9, "bond_A": 2.332, "bader_charge_e": 2.26}, {"what": "O vacancy", "depth_under_the_top_layer_A": 5.38, "distances_to_those_before_A": [4.09, 4.22]}]}}, "r²SCAN+rVV10_structure_with_the_dopants_in_the_top_layer": {"cell_A": [[7.131, 0.0, 0.0], [7.131, 12.539, 0.0], [0.0, 0.0, 31.0]], "fractional_positions": {"O": "0.6537 0.6609 0.7741; 0.1434 0.1122 0.7689; 0.0949 0.3966 0.7678; 0.1314 0.6298 0.7650; 0.5983 0.3967 0.7601; 0.6870 0.0689 0.7592; 0.1182 0.8736 0.7586; 0.6636 0.8710 0.7554; 0.3037 0.9572 0.7167; 0.8038 0.1976 0.7145; 0.3026 0.1988 0.7143; 0.3282 0.6975 0.7134; 0.7520 0.5048 0.7113; 0.2370 0.4795 0.7093; 0.8164 0.6938 0.7058; 0.9589 0.8244 0.6782; 0.9745 0.0147 0.6724; 0.5115 0.0183 0.6719; 0.9370 0.3154 0.6703; 0.4512 0.3020 0.6694; 0.4551 0.8009 0.6687; 0.4448 0.5360 0.6610; 0.9602 0.5383 0.6440; 0.1269 0.1279 0.6392; 0.6299 0.1314 0.6269; 0.5776 0.6462 0.6179; 0.0809 0.6743 0.6174; 0.6454 0.8647 0.6167; 0.6369 0.3611 0.6160; 0.1608 0.3517 0.6139; 0.1423 0.8632 0.6133; 0.2820 0.9779 0.5791; 0.7828 0.4695 0.5760; 0.2785 0.4823 0.5754; 0.3265 0.1722 0.5744; 0.7809 0.9724 0.5738; 0.8316 0.1827 0.5735; 0.7860 0.6995 0.5648; 0.2985 0.7020 0.5548; 0.4543 0.2987 0.5368; 0.9618 0.2964 0.5335; 0.9232 0.8128 0.5248; 0.4285 0.8248 0.5227; 0.9763 0.5243 0.5203; 0.9799 0.0262 0.5193; 0.5004 0.5179 0.5183; 0.4717 0.0226 0.5176; 0.6109 0.1388 0.4828; 0.1170 0.6376 0.4811; 0.6200 0.6409 0.4806; 0.1124 0.1384 0.4799; 0.6642 0.3415 0.4767; 0.1586 0.3443 0.4767; 0.1340 0.8599 0.4693; 0.6351 0.8630 0.4635; 0.2956 0.4594 0.4420; 0.7959 0.4638 0.4364; 0.2610 0.9782 0.4301; 0.7717 0.9772 0.4298; 0.3229 0.6851 0.4248; 0.8276 0.6853 0.4240; 0.8052 0.1869 0.4232; 0.3122 0.1876 0.4228; 0.9619 0.7998 0.3857; 0.4500 0.3010 0.3854; 0.4542 0.8050 0.3852; 0.9418 0.2987 0.3851; 0.4969 0.5008 0.3819; 0.0081 0.5123 0.3806; 0.4766 0.0187 0.3734; 0.9606 0.0273 0.3726; 0.6357 0.6232 0.3519; 0.1468 0.6275 0.3386; 0.1075 0.1319 0.3359; 0.5932 0.1387 0.3345; 0.1521 0.8555 0.3299; 0.1409 0.3526 0.3297; 0.6879 0.8417 0.3266; 0.6361 0.3487 0.3250; 0.7822 0.4690 0.2940; 0.3135 0.9572 0.2930; 0.8000 0.9662 0.2893; 0.3549 0.6827 0.2883; 0.2644 0.4643 0.2881; 0.8502 0.6558 0.2873; 0.2875 0.1898 0.2820; 0.8144 0.1729 0.2811; 0.9836 0.7835 0.2456; 0.4455 0.2904 0.2412; 0.4908 0.7872 0.2412; 0.9303 0.2965 0.2410; 0.4674 0.5241 0.2365; 0.4917 0.0208 0.2355; 0.0522 0.0027 0.2314; 0.9414 0.5023 0.2259", "Hf": "0.9345 0.5535 0.7466; 0.9855 0.7834 0.7407; 0.9838 0.0407 0.7394; 0.4463 0.0436 0.7390; 0.4887 0.7894 0.7354; 0.4286 0.5391 0.7304; 0.7936 0.2128 0.6471; 0.2785 0.7181 0.6469; 0.2986 0.9592 0.6458; 0.3028 0.2069 0.6456; 0.7779 0.4633 0.6437; 0.2902 0.4491 0.6410; 0.7781 0.7043 0.6393; 0.8007 0.9587 0.6391; 0.6147 0.8791 0.5500; 0.6310 0.1273 0.5498; 0.6355 0.3727 0.5486; 0.1110 0.6310 0.5484; 0.1259 0.3759 0.5478; 0.6253 0.6171 0.5470; 0.1220 0.8727 0.5457; 0.1342 0.1213 0.5455; 0.9695 0.5395 0.4534; 0.9511 0.0405 0.4534; 0.4579 0.7887 0.4531; 0.9587 0.7862 0.4525; 0.4680 0.5365 0.4523; 0.9679 0.2864 0.4519; 0.4599 0.0364 0.4517; 0.4680 0.2864 0.4516; 0.8079 0.4540 0.3599; 0.2814 0.9552 0.3597; 0.3111 0.7078 0.3586; 0.8166 0.6967 0.3571; 0.2810 0.2026 0.3568; 0.7971 0.9474 0.3566; 0.7865 0.2004 0.3562; 0.3101 0.4458 0.3541; 0.1680 0.6207 0.2696; 0.6001 0.1202 0.2661; 0.1283 0.1052 0.2643; 0.1646 0.8650 0.2632; 0.6467 0.8718 0.2623; 0.1089 0.3672 0.2622; 0.6140 0.3667 0.2604; 0.6698 0.6025 0.2566", "Y": "0.9522 0.2978 0.7419; 0.4364 0.3047 0.7397"}}, "notes_on_the_results": {"doubts": ["The film with the dopants in the top layer is only metastable. Another, in which the bonds far from them change by 0.30 Å, lies 0.79 eV a cell lower in r²SCAN+rVV10. No barrier towards the lower film was calculated, so this one may only rest on a shoulder on the way there.", "The film with the dopants in the second layer is only metastable. Another, in which the bonds far from them change by 0.29 Å, lies 0.33 eV a cell lower in r²SCAN+rVV10. No barrier towards the lower film was calculated, so this one may only rest on a shoulder on the way there.", "The film with the dopants in the middle is only metastable. Another, in which the bonds far from them change by 0.24 Å, lies 0.04 eV a cell lower in r²SCAN+rVV10. No barrier towards the lower film was calculated, so this one may only rest on a shoulder on the way there.", "The undoped film may have such a lower form too, whether or not its own record has found one, so this doesn't show that the dopants cause it."]}, "run_times": ["a crystal's r²SCAN+rVV10 relaxation in VASP, with steps from PET-MAD (12 atoms): 264 s on 8 vCPUs (AMD EPYC).", "a search of the faces with the learned potential PET-MAD, 4 runs (72 to 144 atoms): 217 to 1,610 s each on 16 vCPUs (AMD EPYC, Intel Xeon).", "a film's r²SCAN+rVV10 relaxation in VASP, with steps from PET-MAD (72 atoms): 1,843 s on 16 vCPUs (AMD EPYC).", "a film's r²SCAN+rVV10 relaxation in VASP, with steps from PET-MAD, 25 runs (143 to 144 atoms): 1,031 to 3,522 s each on 32 vCPUs (AMD EPYC, Intel Xeon).", "a search of the dopants' sites with the learned potential PET-MAD, 12 runs (143 atoms): 867 to 1,794 s each on 32 vCPUs (AMD EPYC, Intel Xeon).", "a search of the dopants' sites with the learned potential PET-MAD, 9 runs (143 atoms): 42 to 257 s each on 8 vCPUs (AMD EPYC, Intel Xeon).", "a film's single points in VASP, in r²SCAN+rVV10, r²SCAN, PBEsol and the LDA, with Bader's charges by critic2, 4 runs (143 to 144 atoms): 2,454 to 3,576 s each on 32 vCPUs (AMD EPYC).", "a film's one-shot HSE06 single point in VASP, after one in r²SCAN+rVV10, 4 runs (143 to 144 atoms): 2,388 to 5,933 s each on 32 vCPUs (AMD EPYC, Intel Xeon).", "a crystal's single points in VASP, in r²SCAN+rVV10, r²SCAN, PBEsol and the LDA, with Bader's charges by critic2 (24 atoms): 351 s on 8 vCPUs (AMD EPYC).", "a crystal's one-shot HSE06 single point in VASP, after one in r²SCAN+rVV10, 2 runs (24 to 40 atoms): 282 to 751 s each on 16 vCPUs (AMD EPYC).", "a crystal's r²SCAN+rVV10 relaxation in VASP, with steps from PET-MAD (40 atoms): 1,171 s on 32 vCPUs (AMD EPYC).", "a crystal's single points in VASP, in r²SCAN+rVV10, r²SCAN, PBEsol and the LDA, with Bader's charges by critic2 (40 atoms): 1,337 s on 32 vCPUs (AMD EPYC).", "a crystal's r²SCAN+rVV10 relaxation in VASP, with steps from PET-MAD (12 atoms): 473 s on 16 vCPUs (AMD EPYC).", "a crystal's single points in VASP, in r²SCAN+rVV10, r²SCAN, PBEsol and the LDA, with Bader's charges by critic2 (12 atoms): 176 s on 16 vCPUs (AMD EPYC).", "a crystal's one-shot HSE06 single point in VASP, after one in r²SCAN+rVV10 (12 atoms): 135 s on 8 vCPUs (AMD EPYC)."]}